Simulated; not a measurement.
{"formula": "ScRh3B", "space_group": "Pm-3m", "property": "surface energy and work function", "of": {"face": "(1 1 0)", "terminations": ["ScRhB, with 2 Rh at 1.45 Å beneath it as cut", "2 Rh, with ScRhB at 1.45 Å beneath it as cut"]}, "method": {"name": "r²SCAN on a slab", "program": "dft", "known_error": "In our r²SCAN tests, work functions were 0.2 eV too low on average and up to 0.7 (37 faces of 16 crystals), and five elements' mean surface energies within 21% of measurement; compounds' are untested."}, "notes": ["The surface stress is rough: in our test on one face of a metal, it went from 0.8 to 1.9 N/m with the mesh and the thickness.", "The cut breaks 25.3 Rh–Rh (2.89 Å), 25.3 Sc–Rh (2.89 Å) and 8.4 Rh–B (2.05 Å) bonds per nm², for the two new faces together.", "The slab's two sides differ, so its energy and stress are their means, and any pair of numbers is in the order of the terminations.", "The slab is bare and stoichiometric. A learned potential (PET-OMat) chose its cut and starting positions, from which r²SCAN relaxed it, with its middle held. A reconstruction may have been missed, and no other thickness was tried."], "structure": {"cell": {"a": 4.091}, "sites": [["Sc", "1a", 0, 0, 0], ["Rh", "3c", 0, 0.5, 0.5], ["B", "1b", 0.5, 0.5, 0.5]], "relaxed_in": "r²SCAN", "starting_structure": "a measured one from the Crystallography Open Database", "slab": {"atoms": 25, "thickness_A": 14.5, "surface_cell": {"a": 4.09, "b": 5.79, "gamma": 90.0}}}, "values": {"mean_surface_energy_J_per_m2": 2.29, "work_function_eV": [3.86, 4.21], "mean_tensile_surface_stress_averaged_over_directions_N_per_m": 1.3, "outer_atoms_move_out_from_slab_middle_A": [{"Sc": -0.24, "Rh": -0.23, "B": 0.1}, {"Rh": -0.17}]}, "ground_state": {"method": "r²SCAN", "program": "dft", "energy_above_hull_meV_per_atom": 0, "magnetic_order": "none"}, "notes_on_the_results": {"notes": ["Another cut of this face gives 2.27 J/m²."]}, "run_times": {"this_property": ["The learned potential PET-OMat, first guess at the structure, which DFT may not use (5 atoms): 9 s on 4 vCPUs (AMD EPYC).", "The learned potential PET-OMat, screening and relaxations of candidate slabs, 3 runs (at most 112 atoms): from 28 s (1 face) to 2.3 min (7 faces) on 16 vCPUs (AMD EPYC), summing to 3.3 min.", "r²SCAN relaxation in a fixed cell, 3 runs (cell with vacuum): from 66 s (25 atoms, 63 k-points, 6 steps) to 86 s (20 atoms, 81 k-points, 6 steps) on 4 vCPUs (Intel Xeon), summing to 3.8 min.", "r²SCAN relaxation in a fixed cell, 2 runs (cell with vacuum, 5 steps): 44 s (50 atoms, 35 k-points) and 64 s (60 atoms, 28 k-points) on 16 vCPUs (AMD EPYC).", "r²SCAN single point, 3 runs (cell with vacuum): from 14 s (20 atoms, 196 k-points) to 64 s (60 atoms, 60 k-points) on 16 vCPUs (AMD EPYC), summing to 2.2 min.", "r²SCAN single point, 7 runs: from 17 s (5 atoms, 3,136 k-points) to 1.7 min (25 atoms, 140 k-points, cell with vacuum) on 4 vCPUs, summing to 7.1 min.", "Together these used 2.7 vCPU-hours.", "These runs were for 5 cuts of its faces together."]}}